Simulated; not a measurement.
{"formula": "Tl2MoO4", "space_group": "C2", "property": "band gap", "method": {"name": "HSE06, without phonons or spin–orbit coupling, but for the values that name the coupling", "program": "dft"}, "notes": ["HSE06's band edges were sought on its k-mesh, at points where the ground state's bands lie at or near their edges, and where its own levels pointed to a narrower gap. So a place that symmetry doesn't fix is usually taken from those bands, and is only rough.", "The change that spin–orbit coupling makes to the gap is from HSE06 made self-consistent with it.", "Coordinates of k are in the reciprocal axes of the conventional cell."], "structure": {"cell": {"a": 10.454, "b": 6.498, "c": 8.046, "beta": 91.41}, "sites": [["Tl", "2a", 0, 0, 0], ["Tl", "2b", 0, 0.0422, 0.5], ["Tl", "4c", 0.164, 0.4974, 0.8183], ["Mo", "4c", 0.1609, 0.5194, 0.3075], ["O", "4c", 0.0506, 0.7259, 0.3024], ["O", "4c", 0.0841, 0.3151, 0.1973], ["O", "4c", 0.1981, 0.4369, 0.5125], ["O", "4c", 0.1973, 0.0928, 0.7943]], "relaxed_in": "r²SCAN", "starting_structure": "a calculated one from the Materials Project"}, "values": {"band_gap_eV": 4.13, "gap_type": "indirect", "valence_top_at": "Γ", "conduction_bottom_at": "near k = (0.56, 0.02, 0.44)", "least_direct_gap_eV": 4.3, "least_direct_gap_at": "Γ", "band_gap_with_spin_orbit_eV": 3.94, "least_direct_gap_with_spin_orbit_eV": 4.15}, "ground_state": {"method": "r²SCAN", "program": "dft", "energy_above_hull_meV_per_atom": 0, "band_gap_eV": 3.51, "band_gap_with_spin_orbit_eV": 3.33, "magnetic_order": "none"}, "notes_on_the_results": {"on_the_method": {"known_error": "In our tests on 35 oxides of early transition metals to which it gave over 4 eV, HSE06's gap was always wider than the measured one, mostly an edge of absorption, by 1.0 eV on average."}}, "run_times": {"this_property": ["HSE06 single point with band energies, 2 runs (14 atoms, 18 k-points): 25 s (bands at 2 k-points) and 30 s (bands at 6 k-points) on 16 vCPUs (AMD EPYC).", "HSE06+SOC single point with band energies (14 atoms, 18 k-points, bands at 2 k-points): 3.4 min on 16 vCPUs (AMD EPYC).", "Together these used 68 vCPU-minutes."]}}